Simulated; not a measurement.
{"material": "amorphous SiO₂/largely crystalline HfO₂ with an oxide layer of 75% Cs and 25% Pb", "family": "dipole layers between amorphous silica and largely crystalline hafnia", "design": {"dopant": "Cs", "codopant": "Pb", "share": 25}, "added_cations_1e14_per_cm2": {"Cs": 5.44, "Pb": 1.81}, "method": "Learned potentials made this structure. NEP89 quenched the two films, and PET-MAD relaxed them, and then, with every mass set to 25 u, melted the middle of the stack at 5000 K, held it at 3200 K for 4.5 ps, cooled it to 1400 K in 9 ps and then to 100 K, and relaxed it. r²SCAN at 500 eV (PAW, Γ point, dipole correction) then relaxed it for up to 12 steps, towards 0.12 eV/Å. Atoms tagged 0 stayed where the potentials put them, and those tagged 2 moved as one body. The undoped stacks' and crystalline oxides' values were calculated beforehand in the DFT code, with the same PAW files. A threshold shift is the vacuum step of a blank, which is the same stack with a layer of HfO₂, less this stack's.", "check_against_measurements": "This method missed its check: for six elements, differences between mean shifts were 0.32 V off, where 0.25 was allowed and predicting no change gives 0.44. That supports a large change's direction, and not its size. The other quantities are unchecked. No measured shift was compared for Cs. No measured shift was compared for Pb.", "limits": "There is no silicon channel, gate metal or fixed charge, and the layer was put at the interface by hand. The potentials have no explicit long-range electrostatics. PET-MAD's energies favour large dipoles more than r²SCAN's do, so it probably exaggerates differences between layers. The slab's free faces can set its gap. The melt's height is fixed by an assumed volume for each oxide, which the added thickness mostly repeats.", "note": "This is one small glass. Its step scatters from glass to glass by 0.6 to 1.2 V, depending on the layer, so only the mean of many is a prediction. A state's shares are as the DFT code divides it among the atoms, and another division would give other shares.", "zero_of_the_shifts": "The blank only adds HfO₂ to HfO₂, which should shift nothing, yet its vacuum step lies 0.26 ± 0.05 V from that of the stack with no layer, for an unknown cause. So the zero of these shifts is unsure by about that much, and those from the blank were mostly more negative than the measured ones.", "threshold_shift_of_all_cells_V": {"mean": -2.036, "standard_error": 0.105, "cells": 127, "mean_from_the_stack_with_no_layer": -1.767}, "r2SCAN": {"vacuum_step_hafnia_less_silica_eV": 1.019, "slab_gap_eV": 2.692, "highest_filled_state_shares": {"O": 0.72, "Si": 0.0, "Hf": 0.05, "Cs": 0.02, "Pb": 0.21}, "lowest_empty_state_shares": {"O": 0.71, "Si": 0.27, "Hf": 0.0, "Cs": 0.02, "Pb": 0.0}, "threshold_shift_V": -2.88, "largest_force_left_eV_per_angstrom": 0.096, "dopants": {"Cs": {"effective_coordination_number": 4.43, "oxygen_bond_angstrom": 3.048, "share_of_its_oxygens_on_Si": 0.37, "share_of_its_oxygens_on_Hf": 0.63}, "Pb": {"effective_coordination_number": 3.48, "oxygen_bond_angstrom": 2.277, "share_of_its_oxygens_on_Si": 0.0, "share_of_its_oxygens_on_Hf": 1.0}}, "Si_O_Si_bridges": 47, "oxygens_on_one_Si": 2, "O_O_bonds": 0}, "structure_from_the_learned_potentials": {"cell_angstrom": [10.5, 10.5, 30.0], "elements": "O O O O Si O Si O O O O O Si O O Si Si Si O Si Si O O O Si O Si O O Si O O O Si O O O O O Si Si O O Si O O O O O Si Si O O O O O O Si Si O Si O O O Si Si O O Si O O Si O Hf Hf O O O O O O O O O O O O Hf O O Hf Hf O O O Hf Hf O O Hf O Hf Hf O Hf Hf Hf Hf O O Hf O Hf O O O O O O O O O O Hf O O O O Hf Hf Hf Hf O O O O Hf O Hf O O Hf O O O Cs Pb Pb O Cs Cs Cs Cs O O Cs O", "tags": "0100111100100001010001101111000100100000111011001000101111110001101011012121122222111221122212221112111211211122221211112111212221121222222121111111111111111", "positions_angstrom": [[7.958, 3.794, 7.523], [6.169, 8.605, 9.926], [5.118, 6.359, 5.223], [9.864, 5.05, 5.972], [2.832, 9.84, 9.355], [0.851, 2.946, 9.723], [4.103, 4.809, 10.39], [6.591, 9.867, 12.148], [9.252, 0.925, 7.674], [0.346, 1.408, 5.541], [5.47, 5.724, 10.033], [6.62, 9.999, 7.537], [1.799, 3.466, 8.485], [5.679, 4.941, 7.312], [5.818, 0.955, 5.364], [1.057, 8.413, 11.41], [1.825, 1.175, 6.219], [5.92, 8.515, 11.531], [1.164, 7.209, 6.43], [4.845, 2.131, 5.915], [5.746, 4.946, 5.679], [6.538, 3.254, 9.538], [6.732, 1.984, 11.882], [1.703, 10.051, 6.224], [0.999, 1.41, 10.266], [3.91, 6.497, 13.87], [6.895, 6.026, 10.833], [8.862, 0.702, 12.565], [5.318, 7.782, 7.553], [0.31, 5.913, 7.004], [3.46, 8.271, 5.878], [4.732, 3.633, 11.353], [8.858, 8.914, 8.703], [5.643, 9.071, 8.486], [4.389, 8.24, 11.951], [2.117, 8.838, 8.303], [7.311, 4.863, 5.214], [4.976, 3.59, 5.163], [1.847, 2.175, 7.507], [2.095, 8.552, 6.705], [9.328, 7.446, 9.288], [1.81, 7.466, 12.499], [7.894, 0.471, 10.054], [9.296, 1.217, 6.045], [8.121, 6.537, 9.91], [3.206, 4.072, 9.219], [4.357, 10.012, 8.804], [9.771, 6.56, 8.029], [0.184, 9.446, 12.277], [6.4, 3.652, 7.996], [5.002, 7.804, 5.953], [8.697, 2.614, 5.469], [0.022, 7.613, 10.412], [8.28, 0.032, 5.495], [10.443, 0.288, 9.775], [0.371, 0.614, 14.368], [3.215, 5.82, 11.277], [9.048, 0.015, 8.99], [7.554, 0.603, 11.638], [2.319, 9.121, 10.707], [6.719, 10.214, 5.9], [3.318, 1.574, 5.641], [5.481, 2.404, 7.425], [0.829, 1.502, 11.875], [10.477, 0.476, 12.866], [8.514, 4.124, 6.026], [2.423, 0.878, 9.693], [6.064, 8.851, 5.275], [6.314, 3.333, 11.125], [6.746, 7.183, 11.976], [1.253, 4.799, 7.736], [3.41, 6.969, 12.475], [6.254, 2.407, 23.014], [6.723, 9.278, 20.806], [7.718, 2.405, 24.406], [2.556, 7.456, 20.543], [9.458, 4.179, 17.495], [1.001, 5.908, 23.017], [1.001, 9.412, 23.013], [1.004, 2.411, 23.023], [8.976, 9.421, 22.816], [3.765, 7.661, 24.772], [5.827, 0.641, 21.181], [0.168, 7.747, 21.187], [4.044, 4.128, 17.378], [6.571, 4.153, 24.836], [3.728, 9.422, 22.817], [10.414, 5.871, 17.369], [0.596, 6.032, 15.563], [3.763, 4.159, 24.783], [5.141, 7.656, 23.307], [7.723, 5.904, 24.405], [7.387, 5.061, 18.965], [1.326, 7.66, 24.825], [8.979, 2.408, 22.824], [5.135, 0.658, 23.306], [9.111, 3.997, 19.548], [3.174, 9.79, 19.722], [0.244, 2.504, 19.198], [10.385, 0.66, 23.308], [0.795, 0.67, 21.264], [4.134, 7.884, 19.341], [1.55, 9.338, 20.784], [6.576, 7.655, 24.832], [1.276, 5.886, 20.466], [4.469, 0.684, 18.957], [7.723, 9.409, 24.402], [1.463, 2.528, 20.727], [8.358, 9.801, 19.757], [5.562, 2.458, 19.174], [2.473, 5.908, 24.402], [6.25, 9.407, 23.017], [2.472, 2.409, 24.411], [9.011, 4.159, 24.78], [7.822, 4.185, 21.22], [1.319, 0.658, 24.835], [9.267, 7.545, 17.57], [3.818, 7.734, 17.429], [3.034, 2.082, 19.522], [0.124, 4.126, 21.172], [9.01, 0.657, 24.781], [8.174, 2.148, 19.562], [5.322, 4.076, 21.163], [6.593, 5.775, 20.627], [6.568, 0.658, 24.831], [9.924, 5.965, 19.553], [3.761, 0.66, 24.779], [1.322, 4.162, 24.837], [10.388, 7.66, 23.304], [6.706, 2.522, 20.854], [9.396, 8.029, 19.519], [10.387, 4.157, 23.311], [5.374, 7.733, 21.195], [8.978, 5.91, 22.82], [9.015, 7.662, 24.773], [3.73, 5.905, 22.82], [2.472, 9.412, 24.401], [3.728, 2.412, 22.825], [5.135, 4.154, 23.311], [7.767, 7.468, 20.588], [6.252, 5.903, 23.02], [4.138, 3.987, 19.301], [1.646, 5.784, 18.419], [2.567, 4.347, 20.576], [4.911, 5.954, 19.384], [1.732, 2.39, 16.565], [9.515, 0.723, 18.422], [3.034, 5.926, 16.251], [7.235, 4.613, 11.599], [3.276, 9.537, 15.144], [0.429, 4.655, 12.783], [6.575, 2.738, 16.501], [9.474, 8.461, 14.853], [0.424, 9.373, 19.164], [5.654, 9.351, 19.112], [6.523, 6.627, 16.773], [4.302, 0.768, 17.109]]}, "structure_after_r2SCAN": {"cell_angstrom": [10.5, 10.5, 30.0], "elements": "O O O O Si O Si O O O O O Si O O Si Si Si O Si Si O O O Si O Si O O Si O O O Si O O O O O Si Si O O Si O O O O O Si Si O O O O O O Si Si O Si O O O Si Si O O Si O O Si O Hf Hf O O O O O O O O O O O O Hf O O Hf Hf O O O Hf Hf O O Hf O Hf Hf O Hf Hf Hf Hf O O Hf O Hf O O O O O O O O O O Hf O O O O Hf Hf Hf Hf O O O O Hf O Hf O O Hf O O O Cs Pb Pb O Cs Cs Cs Cs O O Cs O", "tags": "0100111100100001010001101111000100100000111011001000101111110001101011012121122222111221122212221112111211211122221211112111212221121222222121111111111111111", "positions_angstrom": [[7.958, 3.794, 7.523], [6.132, 8.571, 9.921], [5.118, 6.359, 5.223], [9.864, 5.05, 5.972], [2.83, 9.821, 9.385], [0.859, 2.925, 9.717], [4.08, 4.803, 10.375], [6.537, 9.842, 12.114], [9.252, 0.925, 7.674], [0.346, 1.408, 5.541], [5.455, 5.71, 10.018], [6.62, 9.999, 7.537], [1.799, 3.466, 8.485], [5.679, 4.941, 7.312], [5.818, 0.955, 5.364], [1.03, 8.355, 11.421], [1.825, 1.175, 6.219], [5.864, 8.475, 11.533], [1.164, 7.209, 6.43], [4.845, 2.131, 5.915], [5.746, 4.946, 5.679], [6.532, 3.255, 9.527], [6.666, 1.951, 11.838], [1.703, 10.051, 6.224], [0.988, 1.395, 10.289], [3.83, 6.345, 13.865], [6.875, 6.007, 10.824], [8.809, 0.676, 12.494], [5.318, 7.782, 7.553], [0.31, 5.913, 7.004], [3.46, 8.271, 5.878], [4.701, 3.622, 11.328], [8.858, 8.914, 8.703], [5.643, 9.071, 8.486], [4.35, 8.165, 11.964], [2.117, 8.838, 8.303], [7.311, 4.863, 5.214], [4.976, 3.59, 5.163], [1.847, 2.175, 7.507], [2.095, 8.552, 6.705], [9.309, 7.437, 9.293], [1.766, 7.396, 12.496], [7.844, 0.46, 10.011], [9.296, 1.217, 6.045], [8.092, 6.525, 9.887], [3.214, 4.055, 9.182], [4.357, 10.012, 8.804], [9.771, 6.56, 8.029], [0.113, 9.376, 12.245], [6.4, 3.652, 7.996], [5.002, 7.804, 5.953], [8.697, 2.614, 5.469], [0.009, 7.574, 10.393], [8.28, 0.032, 5.495], [10.429, 0.29, 9.762], [0.217, 0.498, 14.357], [3.173, 5.81, 11.22], [9.035, 0.012, 8.996], [7.492, 0.576, 11.6], [2.286, 9.084, 10.709], [6.719, 10.214, 5.9], [3.318, 1.574, 5.641], [5.481, 2.404, 7.425], [0.79, 1.435, 11.89], [10.399, 0.392, 12.847], [8.514, 4.124, 6.026], [2.416, 0.857, 9.715], [6.064, 8.851, 5.275], [6.28, 3.32, 11.114], [6.727, 7.16, 11.965], [1.253, 4.799, 7.736], [3.359, 6.883, 12.492], [4.985, 2.083, 23.032], [5.534, 8.952, 20.865], [6.449, 2.08, 24.424], [1.309, 7.124, 20.538], [8.234, 3.868, 17.464], [-0.269, 5.583, 23.035], [-0.268, 9.087, 23.032], [-0.266, 2.086, 23.042], [7.707, 9.096, 22.834], [2.496, 7.337, 24.791], [4.603, 0.32, 21.188], [-1.084, 7.424, 21.19], [2.835, 3.881, 17.455], [5.302, 3.828, 24.854], [2.459, 9.097, 22.835], [9.14, 5.587, 17.298], [-0.74, 5.824, 15.482], [2.494, 3.835, 24.801], [3.872, 7.331, 23.325], [6.454, 5.58, 24.423], [6.163, 4.78, 18.962], [0.057, 7.336, 24.844], [7.71, 2.084, 22.842], [3.866, 0.333, 23.324], [7.883, 3.699, 19.531], [1.955, 9.46, 19.776], [-0.977, 2.174, 19.217], [9.116, 0.336, 23.326], [-0.449, 0.348, 21.278], [2.942, 7.564, 19.429], [0.312, 9.017, 20.81], [5.307, 7.331, 24.85], [0.016, 5.58, 20.483], [3.297, 0.358, 19.084], [6.454, 9.084, 24.421], [0.217, 2.206, 20.759], [7.147, 9.505, 19.797], [4.358, 2.156, 19.237], [1.204, 5.583, 24.421], [4.981, 9.082, 23.035], [1.202, 2.084, 24.429], [7.742, 3.835, 24.798], [6.617, 3.883, 21.205], [0.05, 0.333, 24.853], [8.035, 7.284, 17.539], [2.686, 7.4, 17.495], [1.831, 1.754, 19.61], [-1.12, 3.818, 21.178], [7.741, 0.332, 24.799], [6.952, 1.847, 19.568], [4.11, 3.751, 21.202], [5.381, 5.469, 20.644], [5.299, 0.333, 24.85], [8.722, 5.66, 19.501], [2.492, 0.336, 24.797], [0.053, 3.837, 24.856], [9.119, 7.336, 23.322], [5.511, 2.207, 20.906], [8.169, 7.726, 19.502], [9.118, 3.832, 23.33], [4.167, 7.411, 21.228], [7.709, 5.586, 22.838], [7.746, 7.337, 24.791], [2.461, 5.581, 22.838], [1.203, 9.088, 24.419], [2.459, 2.088, 22.843], [3.866, 3.829, 23.329], [6.556, 7.155, 20.579], [4.983, 5.579, 23.039], [2.934, 3.661, 19.394], [0.406, 5.524, 18.316], [1.302, 4.048, 20.539], [3.672, 5.625, 19.464], [0.636, 2.059, 16.725], [8.268, 0.424, 18.441], [1.849, 5.64, 16.487], [7.208, 4.593, 11.589], [2.644, 9.231, 15.193], [0.074, 4.627, 13.109], [5.365, 2.539, 16.607], [8.781, 8.516, 14.988], [-0.796, 9.069, 19.175], [4.452, 9.022, 19.18], [5.364, 6.374, 16.609], [3.209, 0.468, 17.228]]}, "run_times": ["melt and quench of 2 cells with the learned potential PET-MAD, 64 runs (157 atoms): 2,016 to 4,639 s each on 4 vCPUs (AMD EPYC, Intel Xeon).", "r²SCAN relaxation, 127 runs (157 atoms): 111 to 1,214 s each on 16 vCPUs (AMD EPYC, Intel Xeon).", "HSE06 single point, 4 runs (157 atoms): 427 to 659 s each on 16 vCPUs (AMD EPYC)."]}